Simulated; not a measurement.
{"material": "Hf₅Si₃ on 3C-SiC(110)", "family": "contacts to silicon carbide", "design": {"semiconductor": "3C-SiC", "face": "(110)", "contact": "Hf5Si3"}, "name": "Hf₅Si₃ on 3C-SiC(110)", "semiconductor": "3C-SiC", "semiconductor_face": "(110)", "contact": "Hf5Si3", "contact_structure": "Mn₅Si₃ type", "contact_space_group": "P6_3/mcm", "spin": "none, so any magnetic order is left out", "terminating_element": null, "segregated_element": null, "method": "Periodic cells of alternating semiconductor and contact, each with two interfaces and its own orientation of the contact, which takes the strain. The learned potential PET-MAD chose each cell's endings and arrangement. Our DFT code then relaxed all but the semiconductor's middle in r²SCAN (PAW, 480 eV). A barrier joins r²SCAN's Fermi level to the bulk's HSE06 band edges through the electrostatic potential in that middle, with spin–orbit coupling in the valence edge. It and the interface energy are means of the cell's two interfaces. The interface energy is against the bulk semiconductor and the strained contact, whose strain energy is the learned potential's, at the chemical potentials given, which are in the middle of any range that is left free, and against the pure element for any added atoms. That with no reservoir has each cell at the potentials that favour it least, of those that the two crystals allow. A relaxation has settled once its forces are under 0.12 eV/Å and the next step promises under 0.03 eV, or once they are under 0.35 eV/Å and two steps have gained under 0.03 eV.", "check_against_measurements": {"summary": "This method failed its comparison with measurements on such contacts. Against 8 published barriers of cleanly laid or reacted contacts on bare 6H-SiC, it was 0.39 eV off (root mean square), and 0.18 eV too high on average. Seven more, on oxygen-covered 3C-SiC, were 0.71 eV too low. Over all 15, the difference between two contacts was 0.51 eV off, which is worse than the 0.41 eV of predicting none, and had the right sign in only 12 of 23 pairs that differ by 0.2 eV or more. Most compounds, and interface energies, are unchecked. The calculated gaps are 0.11 to 0.14 eV under the measured ones in Hara's thesis (Kyoto University). So these values are this method's, and aren't known to be a real contact's.", "properties": {}}, "notes": ["with one cell, the barrier is that of the arrangement found, and another search could give a different one", "every interface is clean and at 0 K; the search lets the outer 3 to 4 Å of each crystal mix, which for a reactive metal can take up most or all of the contact, as that may be only 11 Å thick", "the search is short and can miss the lowest arrangement, and the barriers have no image lowering or band bending", "the k-mesh is shifted to leave out the zone's centre, so states at a band's very edge aren't sampled; a negative barrier means that the Fermi level lies in the band, and its size is rough", "VASP supplied the band edges' small steps from the k-mesh to the true extrema, and the spin–orbit shift"], "electron_barrier_eV": 0.79, "hole_barrier_eV": 1.44, "hse06_band_gap_eV": 2.22, "interface_energy_J_per_m2": 2.09, "interface_energy_with_no_reservoir_J_per_m2": 2.15, "values_are": "means over the cells", "cells_without_a_result": 0, "barrier_standard_error_eV": 0.27, "barrier_standard_error_is": "from the 0.27 eV by which such a contact's cells usually scatter", "chemical_potentials_against_the_elements_eV": {"Si": -0.36, "C": -0.36, "Hf": -1.04}, "cells": [{"contact_face": "(10-10)", "contact_strains_percent": [-2.8, -4.1], "area_angstrom2": 40.2, "formula": "C42Hf28Si58", "electron_barrier_eV": 0.79, "hole_barrier_eV": 1.44, "interface_energy_J_per_m2": 2.09, "rough_electron_barriers_at_the_semiconductors_upper_and_lower_faces_from_the_field_in_its_middle_eV": [0.73, 0.84], "k_mesh": [6, 4, 1], "largest_force_eV_per_angstrom": 0.101, "relaxation_settled": true, "thickest_mixed_layer_angstrom": 0.0, "contact_atoms": 44, "contact_atoms_over_3.6_angstrom_from_the_semiconductors": 32, "structure_from_the_learned_potential": {"lattice_angstrom": [[3.079, 4.354, 0.0], [-6.157, 4.354, 0.0], [-0.013, -2.296, 40.937]], "species": ["Hf", "Hf", "Si", "Si", "Si", "Si", "Hf", "Hf", "Hf", "Hf", "C", "C", "C", "Si", "Si", "Si", "Si", "Si", "Si", "C", "C", "C", "C", "C", "C", "Si", "Si", "Si", "Si", "C", "Si", "C", "Si", "C", "Si", "C", "Si", "C", "Si", "C", "Si", "C", "Si", "C", "Si", "C", "Si", "C", "Si", "C", "Si", "C", "Si", "C", "Si", "C", "Si", "C", "Si", "C", "Si", "C", "Si", "C", "Si", "C", "Si", "C", "Si", "C", "Si", "C", "Si", "C", "Si", "C", "Si", "Si", "Si", "C", "C", "C", "C", "C", "Si", "C", "Si", "Si", "Si", "Si", "C", "C", "Si", "C", "Hf", "Hf", "Hf", "Hf", "Si", "Si", "Si", "Si", "Hf", "Hf", "Hf", "Hf", "Hf", "Si", "Hf", "Si", "Hf", "Hf", "Hf", "Hf", "Si", "Si", "Si", "Si", "Hf", "Hf", "Hf", "Hf", "Hf", "Si", "Hf", "Si", "Hf", "Hf"], "cartesian_positions_angstrom": [[0.043, 4.261, -14.832], [-1.502, 2.088, -14.817], [2.723, 3.983, -14.331], [-2.604, 4.558, -14.254], [0.513, 2.324, -12.944], [-0.44, 6.215, -12.945], [-4.585, 4.296, -12.268], [1.539, 4.775, -12.065], [-3.005, 6.416, -11.916], [-1.512, 3.675, -11.927], [-4.556, 5.433, -10.074], [-1.638, 5.406, -10.032], [-1.511, 1.2, -10.026], [0.048, 0.064, -9.961], [-0.012, 4.495, -9.916], [-3.116, 4.312, -9.879], [1.548, 2.184, -8.557], [-1.571, 6.485, -8.51], [-1.52, 2.2, -8.474], [-3.077, 7.623, -8.477], [0.021, 3.288, -8.465], [-3.105, 3.194, -8.406], [-4.618, 5.454, -6.966], [-1.552, 5.425, -6.935], [-1.526, 1.098, -6.933], [0.006, 0.005, -6.93], [0.009, 4.363, -6.918], [-3.094, 4.342, -6.913], [-1.542, 6.524, -5.395], [-3.084, 3.26, -5.377], [-4.616, 6.53, -5.404], [-3.076, 7.62, -5.393], [-1.536, 2.18, -5.387], [0.004, 3.268, -5.386], [-3.079, 4.354, -3.848], [-1.539, 5.442, -3.848], [-6.157, 4.354, -3.848], [-4.618, 5.442, -3.848], [0.0, 4.354, -3.848], [-1.539, 1.088, -3.848], [-1.539, 6.531, -2.309], [-3.079, 3.265, -2.309], [-4.618, 6.531, -2.309], [-3.079, 7.619, -2.309], [-1.539, 2.177, -2.309], [0.0, 3.265, -2.309], [-3.079, 4.354, -0.77], [-1.539, 5.442, -0.77], [-6.157, 4.354, -0.77], [-4.618, 5.442, -0.77], [0.0, 4.354, -0.77], [-1.539, 1.088, -0.77], [-1.539, 6.531, 0.77], [-3.079, 3.265, 0.77], [-4.618, 6.531, 0.77], [-3.079, 7.619, 0.77], [-1.539, 2.177, 0.77], [0.0, 3.265, 0.77], [-3.079, 4.354, 2.309], [-1.539, 5.442, 2.309], [-6.157, 4.354, 2.309], [-4.618, 5.442, 2.309], [0.0, 4.354, 2.309], [-1.539, 1.088, 2.309], [-1.539, 6.531, 3.848], [-3.079, 3.265, 3.848], [-4.618, 6.531, 3.848], [-3.079, 7.619, 3.848], [-1.539, 2.177, 3.848], [0.0, 3.265, 3.848], [-3.078, 4.354, 5.383], [-1.538, 5.436, 5.375], [-6.158, 4.353, 5.394], [-4.618, 5.442, 5.39], [0.001, 4.348, 5.402], [-1.54, 1.087, 5.397], [-1.536, 6.536, 6.892], [1.541, 2.176, 6.929], [-1.544, 2.173, 6.939], [-3.08, 3.265, 6.922], [-3.079, 7.62, 6.939], [0.002, 3.257, 6.963], [-1.524, 5.401, 8.392], [-4.626, 5.429, 8.46], [-3.085, 4.345, 8.467], [-1.546, 1.083, 8.488], [-0.01, -0.008, 8.508], [0.015, 4.317, 8.536], [-1.536, 6.533, 9.847], [-4.594, 6.485, 10.023], [-3.066, 3.324, 10.02], [-3.088, 7.617, 10.026], [-1.574, 2.154, 10.062], [-0.007, 3.291, 10.153], [-1.528, 4.542, 11.741], [-4.597, 3.701, 11.833], [1.624, 4.156, 11.959], [0.041, 2.003, 12.29], [-3.428, 6.122, 12.761], [-2.641, 2.1, 12.771], [-0.353, 3.942, 14.146], [-5.736, 4.371, 14.182], [-3.043, 4.14, 14.615], [-1.505, 6.32, 14.673], [-1.51, 1.444, 15.174], [1.578, 2.494, 15.161], [-0.657, 4.102, 16.903], [-2.938, 5.676, 16.922], [-5.434, 4.184, 16.912], [-3.153, 2.611, 16.926], [-1.529, 1.443, 18.694], [1.596, 2.489, 18.693], [-1.506, 6.32, 19.204], [-3.045, 4.142, 19.213], [-0.387, 3.9, 19.632], [-5.702, 4.386, 19.636], [-2.622, 2.211, 21.144], [-3.467, 6.076, 21.137], [0.033, 1.966, 21.563], [1.572, 4.143, 21.563], [-4.61, 3.614, 22.078], [-1.482, 4.67, 22.081], [-3.74, 6.262, 23.86], [0.156, 3.519, 23.847], [-2.347, 2.024, 23.882], [-0.083, 0.412, 23.85], [-4.592, 3.598, 25.6], [-1.48, 4.693, 25.59]]}, "structure_relaxed_in_r2scan": {"lattice_angstrom": [[3.079, 4.354, 0.0], [-6.157, 4.354, 0.0], [-0.015, -2.273, 40.969]], "species": ["Hf", "Hf", "Si", "Si", "Si", "Si", "Hf", "Hf", "Hf", "Hf", "C", "C", "C", "Si", "Si", "Si", "Si", "Si", "Si", "C", "C", "C", "C", "C", "C", "Si", "Si", "Si", "Si", "C", "Si", "C", "Si", "C", "Si", "C", "Si", "C", "Si", "C", "Si", "C", "Si", "C", "Si", "C", "Si", "C", "Si", "C", "Si", "C", "Si", "C", "Si", "C", "Si", "C", "Si", "C", "Si", "C", "Si", "C", "Si", "C", "Si", "C", "Si", "C", "Si", "C", "Si", "C", "Si", "C", "Si", "Si", "Si", "C", "C", "C", "C", "C", "Si", "C", "Si", "Si", "Si", "Si", "C", "C", "Si", "C", "Hf", "Hf", "Hf", "Hf", "Si", "Si", "Si", "Si", "Hf", "Hf", "Hf", "Hf", "Hf", "Si", "Hf", "Si", "Hf", "Hf", "Hf", "Hf", "Si", "Si", "Si", "Si", "Hf", "Hf", "Hf", "Hf", "Hf", "Si", "Hf", "Si", "Hf", "Hf"], "cartesian_positions_angstrom": [[0.035, 4.246, -14.838], [-1.504, 2.071, -14.806], [2.723, 3.952, -14.356], [-2.608, 4.555, -14.254], [0.521, 2.317, -12.969], [-0.485, 6.202, -13.001], [-4.6, 4.296, -12.261], [1.521, 4.761, -12.079], [-3.021, 6.415, -11.972], [-1.506, 3.678, -11.903], [-4.554, 5.458, -10.074], [-1.635, 5.395, -10.053], [-1.508, 1.211, -10.032], [0.048, 0.067, -9.964], [0.006, 4.503, -9.902], [-3.131, 4.326, -9.874], [1.552, 2.194, -8.535], [-1.571, 6.486, -8.503], [-1.521, 2.202, -8.467], [-3.071, 7.626, -8.468], [0.019, 3.293, -8.458], [-3.106, 3.196, -8.415], [-4.616, 5.455, -6.958], [-1.552, 5.422, -6.935], [-1.525, 1.099, -6.929], [0.007, 0.006, -6.925], [0.012, 4.365, -6.913], [-3.094, 4.34, -6.912], [-1.544, 6.524, -5.393], [-3.084, 3.258, -5.378], [-4.616, 6.533, -5.399], [-3.075, 7.621, -5.39], [-1.535, 2.181, -5.386], [0.004, 3.269, -5.383], [-3.079, 4.354, -3.848], [-1.539, 5.442, -3.848], [-6.157, 4.354, -3.848], [-4.618, 5.442, -3.848], [0.0, 4.354, -3.848], [-1.539, 1.088, -3.848], [-1.539, 6.531, -2.309], [-3.079, 3.265, -2.309], [-4.618, 6.531, -2.309], [-3.079, 7.619, -2.309], [-1.539, 2.177, -2.309], [0.0, 3.265, -2.309], [-3.079, 4.354, -0.77], [-1.539, 5.442, -0.77], [-6.157, 4.354, -0.77], [-4.618, 5.442, -0.77], [0.0, 4.354, -0.77], [-1.539, 1.088, -0.77], [-1.539, 6.531, 0.77], [-3.079, 3.265, 0.77], [-4.618, 6.531, 0.77], [-3.079, 7.619, 0.77], [-1.539, 2.177, 0.77], [0.0, 3.265, 0.77], [-3.079, 4.354, 2.309], [-1.539, 5.442, 2.309], [-6.157, 4.354, 2.309], [-4.618, 5.442, 2.309], [0.0, 4.354, 2.309], [-1.539, 1.088, 2.309], [-1.539, 6.531, 3.848], [-3.079, 3.265, 3.848], [-4.618, 6.531, 3.848], [-3.079, 7.619, 3.848], [-1.539, 2.177, 3.848], [0.0, 3.265, 3.848], [-3.08, 4.355, 5.381], [-1.539, 5.437, 5.371], [-6.16, 4.352, 5.392], [-4.62, 5.44, 5.387], [0.001, 4.35, 5.399], [-1.54, 1.088, 5.392], [-1.537, 6.536, 6.886], [1.537, 2.172, 6.928], [-1.545, 2.176, 6.932], [-3.082, 3.267, 6.917], [-3.082, 7.614, 6.934], [0.002, 3.258, 6.959], [-1.527, 5.405, 8.382], [-4.632, 5.421, 8.459], [-3.082, 4.346, 8.466], [-1.543, 1.084, 8.471], [-0.016, -0.013, 8.5], [0.012, 4.332, 8.525], [-1.545, 6.502, 9.862], [-4.606, 6.471, 10.01], [-3.06, 3.326, 10.021], [-3.1, 7.611, 10.032], [-1.564, 2.138, 10.047], [-0.006, 3.324, 10.166], [-1.502, 4.549, 11.741], [-4.586, 3.7, 11.83], [1.627, 4.174, 11.964], [0.041, 2.019, 12.269], [-3.424, 6.139, 12.796], [-2.658, 2.07, 12.827], [-0.316, 3.964, 14.152], [-5.732, 4.372, 14.187], [-3.014, 4.132, 14.605], [-1.506, 6.329, 14.699], [-1.485, 1.45, 15.234], [1.588, 2.501, 15.192], [-0.663, 4.109, 16.921], [-2.938, 5.676, 16.934], [-5.416, 4.188, 16.926], [-3.148, 2.617, 16.94], [-1.528, 1.45, 18.708], [1.603, 2.496, 18.705], [-1.504, 6.324, 19.224], [-3.041, 4.145, 19.225], [-0.384, 3.902, 19.639], [-5.697, 4.394, 19.641], [-2.621, 2.214, 21.17], [-3.465, 6.077, 21.161], [0.036, 1.97, 21.583], [1.577, 4.146, 21.582], [-4.61, 3.619, 22.104], [-1.475, 4.673, 22.098], [-3.753, 6.272, 23.88], [0.154, 3.528, 23.866], [-2.336, 2.025, 23.896], [-0.088, 0.415, 23.87], [-4.604, 3.59, 25.587], [-1.494, 4.71, 25.564]]}}], "notes_on_the_results": {"notes": ["the search could add or remove atoms at the chemical potentials given, as if from a reservoir, and the interface energy includes what that gained; had the two crystals been their only source, with pure elements left over, the same cells would give 2.15 J/m², or less if those elements reacted in turn"]}, "run_times": ["structure search with the learned potential PET-MAD (128 atoms): 609 s on 16 vCPUs (AMD EPYC).", "r²SCAN relaxation in our DFT code (128 atoms): 109 s on 16 vCPUs (Intel Xeon).", "r²SCAN single point in our DFT code (128 atoms): 577 s on 16 vCPUs (Intel Xeon)."]}